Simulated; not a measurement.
{"formula": "Sc12HfAl3", "space_group": "P4/mmm", "property": "magnetic ordering temperature, exchange couplings and magnons", "method": {"name": "r²SCAN linear response, with a classical Monte Carlo", "program": "The DFT code and UppASD 6.0.2"}, "notes": ["The spins are turned slightly, with all the electrons free to relax, and the energy is mapped on E = −Σ J e·e over pairs of unit vectors, so a positive J favours parallel spins.", "The response is on a k-mesh of 363 points, with 172 empty bands and a smearing of 0.1 eV.", "The model leaves out anisotropy, which can hold a collinear order against a small gain.", "The Curie–Weiss temperature is much rougher than an ordering temperature, and can have the wrong sign where couplings compete.", "A coupling's neighbours are the number of such pairs that an atom of its first site has, on average.", "An element's sites are numbered as they come in the structure.", "The values leave out spin–orbit coupling.", "The remaining notes are on the crystal's structure and ground state.", "r²SCAN can give a metal moments that are too large, or that the real one lacks, and can choose the wrong order."], "caution": "Some of these results are doubtful; see the notes after them.", "structure": {"cell": {"a": 4.473, "c": 17.949}, "sites": [["Sc", "1a", 0, 0, 0], ["Sc", "1b", 0, 0, 0.5], ["Sc", "2g", 0, 0, 0.2571], ["Sc", "4i", 0, 0.5, 0.1293], ["Sc", "4i", 0, 0.5, 0.3758], ["Hf", "1c", 0.5, 0.5, 0], ["Al", "1d", 0.5, 0.5, 0.5], ["Al", "2h", 0.5, 0.5, 0.2547]], "relaxed_in": "r²SCAN", "starting_structure": "a calculated one from the Alexandria database"}, "values": {"curie_temperature_K": null, "mean_field_temperature_K": 370, "curie_weiss_temperature_K": 285, "model_keeps_the_order": false, "magnon_bandwidth_meV": null, "mean_spins_with_what_they_induce_μB": {"Sc2": 1.65, "Sc3": 2.3}, "chief_couplings": [{"pair": "Sc2–Sc3", "distance_Å": 4.36, "neighbours": 2, "spins": "opposed", "J_meV": -5.8}, {"pair": "Sc2–Sc3", "distance_Å": 6.25, "neighbours": 8, "spins": "opposed", "J_meV": -0.5}, {"pair": "Sc2–Sc2", "distance_Å": 4.47, "neighbours": 4, "spins": "parallel", "J_meV": 10.3}, {"pair": "Sc2–Sc2", "distance_Å": 6.33, "neighbours": 4, "spins": "parallel", "J_meV": 3.9}, {"pair": "Sc3–Sc3", "distance_Å": 4.47, "neighbours": 4, "spins": "parallel", "J_meV": 14.4}, {"pair": "Sc3–Sc3", "distance_Å": 6.33, "neighbours": 4, "spins": "parallel", "J_meV": 5.4}, {"pair": "Sc3–Sc3", "distance_Å": 9.23, "neighbours": 1, "spins": "parallel", "J_meV": -0.9}, {"pair": "Sc3–Sc3", "distance_Å": 9.8, "neighbours": 4, "spins": "parallel", "J_meV": 2.2}]}, "ground_state": {"method": "r²SCAN", "program": "dft", "energy_above_hull_meV_per_atom": 59, "magnetic_order": "ferrimagnetic"}, "notes_on_the_results": {"notes": ["In this calculation it is a metal. The moments on Sc1 (0.10 μB), Sc4 (0.18 μB), Sc5 (0.18 μB) and Hf (0.20 μB) count as induced, and not as spins.", "All of one atom's couplings add up to: Sc2 +75.0, Sc3 +99.1 meV. In such a sum each counts as positive where it favours this order. The model fades them out between 7 and 14 Å, and each sum is of the faded ones, though the chief couplings are given whole. In the model, parallel spins lie 12 meV per spin above this order, with the structure held.", "Cooled in UppASD, the model ends in another collinear order, 0.40 meV per spin below this order. That gain is 0.9% of the cooled state's energy. In that state the Sc3–Sc3 pairs at 9.23 Å that are parallel in this order have a mean cosine of −1.00, and the Sc3–Sc3 pairs at 10.26 Å that are parallel in this order have a mean cosine of −1.00.", "In a classical Monte Carlo (UppASD) the cooled state orders at 263 K, against 370 K in mean field. Since that state isn't the collinear order that was calculated, only the mean-field figure, which is nearly the same for both, is given as a value. In a ferrimagnet the Curie–Weiss temperature describes only the susceptibility far above the transition, and says little about the transition itself."]}, "run_times": {"this_property": ["r²SCAN single point (16 atoms, 36 k-points, spin-polarised, light settings): 25 s on 4 vCPUs (AMD EPYC).", "r²SCAN single point with exchange couplings (16 atoms, 363 k-points, spin-polarised): 36 min on 16 vCPUs (AMD EPYC).", "UppASD, classical Heisenberg Monte Carlo temperature scan with the model's ground state (3 spins and 136 couplings per cell, supercells of some thousands of spins): 2.0 min on 16 vCPUs (AMD EPYC).", "Together these used 10 vCPU-hours."]}}